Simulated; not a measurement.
{"material": "amorphous Si₂₄As₇Se₆₉", "family": "selector and phase-change alloys", "design": {"base": "Se", "second": "As", "second_percent": 7, "third": "Si", "third_percent": 24, "fourth": null, "fourth_percent": 0}, "nominal_atomic_percent": {"As": 7.0, "Se": 69.0, "Si": 24.0}, "method": "One cell of this glass, which learned potentials quenched from the melt and DFT then relaxed. One cell's values scatter about the glass's. The melts were cooled under a load, which was chosen to bring six trial glasses near their measured densities. So fast a quench leaves more disorder than a real glass has, and the composition may really crystallise or unmix. VASP then calculated the cells in r²SCAN+rVV10 at one k-point, without spin. A cell counts as relaxed if no force is over 0.15 eV/Å. A learned potential proposes how the ions follow a strain or a field, and directions in which it slides are pinned. That can leave one cell's modulus a fifth too high. The moduli are Voigt's averages, an upper bound. Neighbours are counted within 0.4 Å of the sum of their covalent radii but not across four-membered rings, and their means are over the atoms. The mean bond length averages each kind of bond's median. The formation energy is from the elements' crystals and molecules, whose runs had their own cutoff and k-meshes, with no correction. The electrons' responses are plain r²SCAN's. The spectrum is of independent electrons on a finer mesh, with the empty bands raised by HSE06's shift. Tauc's line is fitted where α is 100,000 to 400,000 per cm. The index is at 1550 nm, from that spectrum alone. The index leaves out the defects' absorption, below the Tauc gap or under 0.25 eV in r²SCAN. A nearly gapless cell's index can be a fifth from the others'.", "check_against_measurements": {"summary": "Against measurements on chalcogenide films and glasses, this method's mean error, and its root-mean-square error in a change, were: density 3% low and 4% (32 cases, and 1 with no value); Young's modulus 14% low and 20% (32 cases); index 7% high and 11% (18 cases); dielectric constant κ 4% high and 24% (8 cases, and 2 with no value); Tauc gap 22% low and 29% (27 cases). Over amorphous materials of all sorts, they were 1% high and 2% for 50 bond lengths, and 1% high and 13% for 53 coordination numbers. Between like materials the Tauc gap did no better than predicting no change. There were too few cases to judge dielectric constant κ. No formation energy or thermal conductivity was compared.", "properties": {"density": {"bar": "met", "least_change_taken_as_resolved": "10%"}, "Young's modulus": {"bar": "missed, with an error in a change of 20%, against a bar of 13% and 44% for predicting no change", "least_change_taken_as_resolved": "22%"}, "refractive index": {"bar": "missed, with an error in a change of 11%, against a bar of 3.5% and 22% for predicting no change", "least_change_taken_as_resolved": "13%"}, "mean bond length": {"bar": "missed, with an error in a change of 2.7% among films, against a bar of 2% and 22% for predicting no change", "least_change_taken_as_resolved": "4%"}, "mean coordination number": {"bar": "missed, with an error in a change of 13% (15% among films), against a bar of 10% and 69% for predicting no change", "least_change_taken_as_resolved": "17%"}}, "failed": {"Tauc gap, between like materials": "an error in a change of 29%, against a bar of 9% and 24% for predicting no change"}}, "atoms_in_the_cell": {"As": 8, "Se": 70, "Si": 24}, "density_g_per_cm3": 3.632, "youngs_modulus_gpa": 11.372, "mean_coordination": 2.569, "mean_bond_length_angstrom": 2.322, "formation_energy_ev_per_atom": -0.285, "static_dielectric_constant": 7.158, "refractive_index": 2.257, "tauc_gap_ev": 2.159, "bulk_modulus_gpa": 9.303, "shear_modulus_gpa": 4.386, "electronic_dielectric_constant": 5.187, "hse06_gap_between_levels_at_gamma_ev": 1.178, "failures": [], "structure_from_the_learned_potential": {"cubic_cell_side_angstrom": 14.636, "positions_angstrom": {"As": [[12.889, 12.033, 0.2], [11.581, 11.324, 3.3], [8.172, 10.887, 4.439], [10.934, 5.029, 13.736], [14.111, 9.792, 2.163], [13.999, 5.81, 3.679], [5.686, 14.636, 10.651], [2.088, 4.334, 9.892]], "Se": [[13.246, 13.824, 13.302], [9.943, 13.204, 9.445], [0.832, 2.775, 11.3], [6.396, 0.582, 12.882], [2.462, 14.222, 12.532], [2.003, 6.985, 1.947], [7.212, 1.147, 9.148], [11.222, 8.67, 4.319], [0.103, 12.9, 9.98], [6.185, 11.641, 14.089], [10.602, 2.26, 8.693], [11.4, 6.235, 8.221], [1.37, 8.818, 3.296], [10.585, 5.164, 2.266], [1.007, 0.645, 1.363], [7.571, 2.917, 1.903], [9.557, 10.835, 12.359], [5.285, 4.802, 4.094], [12.549, 13.395, 2.093], [0.474, 6.231, 10.028], [7.654, 11.569, 6.754], [10.865, 1.824, 3.26], [8.769, 6.927, 10.468], [4.296, 12.077, 8.162], [7.595, 7.366, 5.659], [4.221, 2.199, 10.255], [5.906, 5.028, 7.632], [11.074, 0.917, 6.843], [3.537, 5.483, 11.476], [2.194, 10.753, 7.899], [4.841, 13.644, 6.414], [9.743, 12.649, 4.258], [9.248, 13.678, 0.153], [14.03, 8.561, 7.049], [0.552, 11.25, 0.605], [4.981, 5.357, 0.497], [6.529, 12.048, 10.55], [3.494, 2.575, 13.957], [4.629, 9.756, 5.286], [12.39, 4.952, 5.273], [1.512, 10.925, 10.079], [3.479, 1.418, 4.346], [8.58, 4.624, 13.395], [13.337, 7.997, 0.79], [12.943, 12.503, 11.351], [9.879, 1.367, 11.96], [1.708, 8.523, 13.008], [7.825, 6.76, 1.967], [4.231, 13.989, 1.322], [10.967, 10.047, 7.8], [1.228, 5.102, 5.089], [4.914, 8.971, 1.604], [8.774, 3.767, 5.466], [8.729, 10.062, 1.264], [3.792, 7.689, 6.112], [12.37, 8.412, 10.786], [6.258, 11.968, 3.313], [14.097, 3.899, 2.148], [6.643, 7.982, 13.078], [11.78, 2.551, 14.386], [13.177, 11.593, 5.076], [0.502, 5.306, 13.694], [12.854, 14.258, 7.68], [1.83, 0.295, 7.714], [11.779, 4.684, 11.465], [1.758, 12.997, 4.258], [10.431, 7.665, 13.681], [14.315, 1.673, 4.859], [6.0, 8.806, 8.751], [14.157, 3.168, 8.038]], "Si": [[0.725, 7.312, 0.048], [8.593, 12.567, 11.188], [14.435, 1.126, 7.046], [12.297, 9.683, 5.959], [11.912, 3.327, 1.831], [11.018, 6.562, 10.447], [5.823, 7.234, 7.078], [14.204, 3.761, 5.838], [2.812, 0.514, 14.583], [2.787, 14.394, 5.732], [8.6, 6.811, 12.751], [2.601, 14.563, 2.808], [8.471, 11.604, 14.218], [5.757, 10.425, 7.18], [1.559, 6.464, 11.995], [8.505, 14.382, 12.744], [6.481, 4.913, 2.154], [9.344, 0.743, 9.842], [6.127, 7.334, 0.557], [9.334, 3.489, 3.237], [12.271, 8.325, 8.505], [6.491, 10.631, 1.467], [6.971, 5.164, 5.578], [2.793, 1.793, 11.91]]}}, "structure_relaxed_by_dft": {"cubic_cell_side_angstrom": 14.596, "positions_angstrom": {"As": [[12.76, 11.979, 0.169], [11.594, 11.402, 3.252], [8.232, 10.754, 4.48], [10.978, 5.202, 13.667], [13.951, 9.594, 1.902], [13.931, 5.741, 3.741], [6.06, 0.663, 10.904], [2.154, 4.051, 9.754]], "Se": [[12.964, 13.744, 13.167], [9.568, 13.499, 9.224], [0.858, 2.353, 11.126], [6.679, 1.149, 13.134], [2.29, 13.891, 13.004], [2.066, 6.91, 2.068], [7.307, 1.922, 9.346], [11.235, 8.44, 4.537], [14.558, 12.576, 10.054], [6.078, 11.939, 14.146], [10.655, 2.526, 8.484], [11.358, 6.517, 8.15], [1.279, 8.86, 3.171], [10.488, 5.186, 2.31], [1.218, 0.776, 1.748], [7.497, 2.976, 1.69], [9.161, 11.024, 12.091], [5.143, 4.779, 3.841], [12.519, 13.377, 2.109], [0.697, 5.954, 10.05], [7.631, 11.167, 6.798], [10.71, 1.779, 3.123], [8.791, 7.187, 10.378], [4.159, 11.785, 8.105], [7.456, 7.175, 5.668], [3.903, 1.208, 10.166], [5.539, 4.838, 7.409], [11.025, 1.002, 6.72], [3.753, 4.984, 11.342], [1.199, 10.058, 7.687], [5.008, 13.686, 6.97], [9.872, 12.519, 4.581], [9.358, 13.759, 0.145], [14.137, 8.352, 7.015], [0.443, 11.153, 0.397], [4.92, 5.471, 0.306], [6.217, 12.92, 10.628], [3.547, 2.453, 13.839], [4.709, 9.615, 5.004], [12.346, 4.795, 5.327], [1.053, 10.456, 9.942], [3.593, 1.531, 4.793], [8.605, 4.825, 13.288], [13.46, 7.713, 0.509], [12.577, 12.407, 11.288], [10.189, 1.561, 11.86], [2.115, 8.133, 12.967], [7.73, 6.851, 1.882], [4.537, 14.282, 1.632], [11.426, 10.434, 7.823], [1.229, 4.976, 5.102], [4.835, 9.104, 1.493], [8.53, 3.584, 5.344], [8.669, 10.196, 1.157], [3.623, 7.638, 5.773], [12.444, 8.521, 10.839], [6.322, 11.958, 3.432], [13.997, 3.882, 2.16], [6.609, 8.142, 12.963], [11.747, 2.69, 14.293], [13.451, 11.425, 4.838], [0.781, 4.971, 13.711], [12.654, 14.163, 7.633], [1.676, 14.512, 7.817], [11.787, 4.822, 11.375], [2.243, 12.883, 4.407], [10.409, 7.895, 13.58], [14.294, 1.508, 4.844], [5.593, 8.601, 8.617], [14.193, 3.0, 8.017]], "Si": [[0.967, 7.027, 0.047], [8.464, 12.979, 11.157], [14.38, 0.93, 7.024], [12.409, 9.678, 5.86], [11.811, 3.364, 1.817], [11.017, 6.721, 10.42], [5.536, 7.08, 6.904], [14.179, 3.602, 5.824], [2.914, 0.501, 0.26], [3.039, 14.29, 6.006], [8.597, 7.011, 12.655], [2.875, 0.088, 3.153], [8.349, 11.769, 14.126], [5.539, 10.276, 7.044], [1.863, 6.077, 12.014], [8.721, 0.102, 12.777], [6.41, 4.979, 1.965], [9.427, 1.118, 9.768], [6.059, 7.462, 0.454], [9.199, 3.461, 3.139], [12.322, 8.514, 8.59], [6.434, 10.756, 1.479], [6.751, 5.016, 5.437], [2.636, 1.347, 12.086]]}}, "run_times": ["melt and quench on a learned NEP in LAMMPS, and an anneal on PET-MAD-S 1.6, 6 runs (98 to 102 atoms): 774 to 1,223 s each on 4 vCPUs (AMD EPYC, Intel Xeon).", "r²SCAN+rVV10 relaxation in VASP, 6 runs (98 to 102 atoms): 312 to 1,192 s each on 16 vCPUs (AMD EPYC, Intel Xeon).", "r²SCAN response to a field in VASP, 4 runs (98 to 102 atoms): 1,362 to 2,234 s each on 16 vCPUs (AMD EPYC, Intel Xeon).", "r²SCAN+rVV10 force constants in VASP, 4 runs (98 to 102 atoms): 637 to 851 s each on 16 vCPUs (AMD EPYC, Intel Xeon).", "r²SCAN+rVV10 elastic constants in VASP, 6 runs (98 to 102 atoms): 745 to 1,781 s each on 16 vCPUs (AMD EPYC).", "HSE06 levels in VASP, 4 runs (98 to 102 atoms): 131 to 209 s each on 16 vCPUs (AMD EPYC, Intel Xeon).", "r²SCAN optical spectrum in VASP, 4 runs (98 to 102 atoms): 433 to 992 s each on 16 vCPUs (AMD EPYC, Intel Xeon)."]}